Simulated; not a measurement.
{"formula": "Mg2InGa3", "space_group": "C2/c", "property": "Bader charges", "method": {"name": "r²SCAN, with Bader's analysis of the density", "program": "our DFT code", "known_error": "In our tests on over 100 crystals, our DFT code's and VASP's mean charges of an element differed by 0.01 e in the median, and by about 0.3 e at most, in perchlorates, where our DFT code's match a calculation with all the electrons."}, "notes": ["Sites are numbered by element in the order of the structure's list, and are given only where an element's atoms differ by 0.05 e or more.", "A Bader charge is not an oxidation state: in a salt it's usually smaller, and in an alloy it also counts how the atoms share the space.", "Our own script averages the atoms' charges, and gives any maximum of the density on a bond between two like atoms of a non-metal or metalloid to those atoms.", "Electrons between the atoms, as in an electride, count as an atom's unless the density has a maximum there."], "structure": {"cell": {"a": 5.906, "b": 9.109, "c": 9.138, "beta": 104.48}, "sites": [["Mg", "8f", 0.15, 0.1323, 0.1017], ["In", "4e", 0, 0.8643, 0.25], ["Ga", "4e", 0, 0.4008, 0.25], ["Ga", "8f", 0.1482, 0.3802, 0.5624]], "relaxed_in": "r²SCAN", "starting_structure": "a calculated one from the Alexandria database"}, "values": {"mean_charges_e": {"Mg": 1.5, "In": -0.93, "Ga": -0.69}, "charges_of_unlike_sites_e": {"Ga1": -0.55, "Ga2": -0.76}, "mean_basin_volumes_Å3": {"Mg": 7.2, "In": 31.2, "Ga": 24.5}}, "ground_state": {"method": "r²SCAN", "program": "our DFT code", "energy_above_hull_meV_per_atom": 109, "magnetic_order": "none"}, "run_times": {"this_property": ["Our DFT code, r²SCAN single point with Bader charges (12 atoms, 384 k-points): 43 s on 16 vCPUs (Intel Xeon)."]}}